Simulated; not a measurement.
{"formula": "Mg5NiAg6", "space_group": "Immm", "property": "relaxed structure and formation energy", "method": {"name": "r²SCAN", "program": "dft", "known_error": "On alloys and other crystals with few anions or none in our tests, it missed measured formation enthalpies by 0.05 eV per atom and volumes by 1.5% on average. Its competing phases and elements may have used any of our builds. Put on one zero, their energies agreed within 0.13 meV per atom in nine of ten, but about one magnetic run in fifty ended in another state."}, "notes": ["A learned potential took the relaxation's first steps, and DFT finished it. No distortion of lower symmetry was looked for, except any that an order of spins or orbitals brings, so the crystal may be unstable against one.", "The hull is built from a list of measured and predicted phases of these elements, in the same method. Most of those were relaxed by a learned potential and then loosely by DFT, which in a few left the potential's cell as it was.", "In our tests the cohesive energies of 22 transition metals missed by 0.4 eV per atom on average, and a compound carries its elements' errors in proportion.", "The states at the Fermi level are averaged over about 0.1 eV.", "A label such as Mg1 counts that element's sites, in the structure's order.", "The formation energy is relative to hcp Mg, ferromagnetic fcc Ni and fcc Ag.", "Our list of phases has no other structure of this formula, so none was compared."], "values": {"formation_energy_eV_per_atom": -0.116, "energy_above_hull_meV_per_atom": 70, "cohesive_energy_eV_per_atom": 2.65, "band_gap_eV": 0.0, "states_at_fermi_level_per_eV_per_atom": 0.39, "unenhanced_sommerfeld_coefficient_mJ_per_K2_per_mol_of_atoms": 0.92, "density_g_per_cm3": 6.67, "volume_Å3_per_atom": 17.15, "magnetic_order": "none", "dimensions_of_bonding": 3, "is_polar": false, "nearest_neighbours_Å": {"Ni–Ag": 2.68, "Mg–Ag": 2.77}, "neighbours": {"Mg1": "8 Ag (4 at 2.77 and 4 at 2.88 Å) and 4 Mg at 3.24 Å", "Mg2": "8 Ag (4 at 2.77, 2 at 2.80 and 2 at 2.91 Å) and 4 Mg (2 at 3.21 and 2 at 3.26 Å)", "Mg3": "8 Ag (4 at 2.86 and 4 at 2.88 Å) and 6 Mg (2 at 3.21, 2 at 3.24 and 2 at 3.26 Å)", "Ni": "8 Ag (4 at 2.68 and 4 at 2.74 Å) [cube]", "Ag1": "2 Ni at 2.74 Å, 6 Mg (2 at 2.80 and 4 at 2.88 Å) and 5 Ag (1 at 3.02 and 4 at 3.16 Å)", "Ag2": "1 Ni at 2.68 Å, 7 Mg at 2.77 to 2.91 Å and 3 Ag (1 at 3.11 and 2 at 3.16 Å)"}, "shortest_distances_of_other_pairs_Å": {"Mg–Ni": 3.26}, "lowest_mixture_of_other_formulas": [{"formula": "MgAg", "space_group": "Pm-3m", "share_of_atoms": 0.625, "formation_energy_eV_per_atom": -0.211, "structure_is_from": "the Materials Project"}, {"formula": "MgAg3", "space_group": "Cmcm", "share_of_atoms": 0.25, "formation_energy_eV_per_atom": -0.13, "structure_is_by_analogy": true}, {"formula": "MgNi2", "space_group": "P6_3/mmc", "share_of_atoms": 0.125, "formation_energy_eV_per_atom": -0.167, "structure_is_from": "the Materials Project"}], "energy_above_that_mixture_meV_per_atom": 70}, "structure": {"cell": {"a": 4.581, "b": 6.521, "c": 13.782}, "sites": [["Mg", "2a", 0, 0, 0], ["Mg", "4i", 0, 0, 0.3291], ["Mg", "4j", 0.5, 0, 0.166], ["Ni", "2d", 0.5, 0, 0.5], ["Ag", "4h", 0, 0.2313, 0.5], ["Ag", "8l", 0, 0.2616, 0.1583]], "relaxed_in": "r²SCAN", "before_relaxation": {"source": "a calculated one from the Alexandria database", "space_group": "Immm", "cell": {"a": 4.649, "b": 6.554, "c": 13.957}, "sites": [["Mg", "2a", 0, 0, 0], ["Mg", "4i", 0, 0, 0.3314], ["Mg", "4j", 0.5, 0, 0.1664], ["Ni", "2d", 0.5, 0, 0.5], ["Ag", "4h", 0, 0.2347, 0.5], ["Ag", "8l", 0, 0.2592, 0.1599]]}}, "notes_on_the_results": {"notes": ["No lower state came from starting with parallel or opposed spins. The first, coarse run had moments, which died in the relaxation."]}, "run_times": {"relaxation_and_ground_state": ["The learned potential PET-OMat, first guess at the structure, which DFT may not use (12 atoms): 7 s on 4 vCPUs (Intel Xeon).", "r²SCAN single point, 9 runs (12 atoms): from 11 s (160 k-points, light settings) to 29 s (432 k-points) on 4 vCPUs (AMD EPYC), summing to 2.8 min.", "r²SCAN single point, 4 runs (24 atoms, spin-polarised, light settings): from 21 s (120 k-points) to 41 s (96 k-points) on 16 vCPUs, summing to 2.1 min.", "r²SCAN relaxation, 3 runs (12 atoms): from 16 s (192 k-points, spin-polarised, 5 steps) to 23 s (432 k-points, 6 steps) on 16 vCPUs (AMD EPYC), summing to 57 s.", "r²SCAN single point with band energies (12 atoms, 240 k-points, bands at 193 k-points): 13 s on 16 vCPUs (AMD EPYC).", "Together these used 64 vCPU-minutes."]}}